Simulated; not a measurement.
{"formula": "Y6SeO12", "space_group": "R-3", "property": "point defect", "of": {"defect": "interstitial H"}, "method": {"name": "HSE06 supercell at one k-point, with the atoms held where r²SCAN left them after a search in PBEsol, and corrected for its size", "program": "VASP 6.6.1, with our DFT code for the band gap and the permittivities, and pydefect 0.10.1 for the correction"}, "notes": ["Charges from +1 to −1 were calculated, in a supercell of 76 atoms whose images lie 9.7 Å apart. There, at one mean-value k-point, away from Γ, VASP relaxed twelve defect structures with PBEsol, and then, with r²SCAN, the best at each charge that the defect held. A relaxation stops, often at its first step in the second functional, once it is predicted to gain under 4 meV more in the first or 8 meV in the second, and that gain is counted. One that runs out of steps may have up to 50 meV left. The size correction (after Kumagai and Oba) uses a static permittivity of 14.3 to 15.6 by axis.", "Only its likeliest places were calculated, so a lower one may have been missed. Only the nearest neighbours are listed, so longer bonds may be left out.", "The remaining notes are on the crystal's structure and ground state.", "The gap in r²SCAN is typically 20 to 30% too narrow, by our tests."], "caution": "Some of these results are doubtful; see the notes after them.", "structure": {"cell": {"a": 9.664, "c": 9.29}, "sites": [["Y", "18f", 0.045, 0.2554, 0.6456], ["Se", "3a", 0, 0, 0], ["O", "18f", 0.0337, 0.2266, 0.4033], ["O", "18f", 0.0436, 0.1772, 0.8925]], "relaxed_in": "r²SCAN", "starting_structure": "a guess, made by putting other elements into another crystal's structure, and relaxing or resizing it with learned potentials"}, "values": {"host_band_gap_eV": 3.92, "stable_charges": [1, -1], "transition_levels": [{"charges": "+1/-1", "above_valence_band_eV": 2.53, "below_conduction_band_eV": 1.39}]}, "ground_state": {"method": "r²SCAN", "program": "our DFT code", "energy_above_hull_meV_per_atom": 8, "magnetic_order": "none"}, "notes_on_the_results": {"notes": ["VASP then ran HSE06 on four of the defect's structures and on the perfect cell, with the atoms held. Those are the states that were stable in r²SCAN or might become so, and the hybrid hasn't tested any other charge. The valence-band top is the perfect cell's highest level, moved by r²SCAN's step from its k-point to the true top, and the gap of 3.9 eV is HSE06's by our DFT code.", "As the Fermi level rises through the gap, the defect's charge goes from +1 to −1. (+1/−1) lies 2.53 eV above the valence-band top and 1.39 eV below the conduction-band bottom. It takes more than one electron at once (negative U), and there the charge 0 lies 0.56 eV higher.", "Counting from the valence-band top, the study from r²SCAN's energies, in the same gap, has (+1/−1) at 2.48 eV.", "At a charge of +1, it has 1 O at 0.99 Å. At a charge of −1, it has 1 O at 0.99 Å.", "At a charge of −1, HSE06 leaves a force of 0.8 eV/Å, net of any in the perfect cell, on an atom, so that state might gain up to some tenths of an eV by relaxing.", "In r²SCAN the lowest state at a charge of −1 came from the proton's own structure, and lies 1.88 eV below the best from the other starting structures. From +1 to that state the H stays bonded to O, and one Se–O bond lengthens from 1.88 to 2.49 Å.", "HSE06 often makes so wide a gap too narrow, by a few tenths of an eV or, in the widest, by over 2 eV, so levels may lie further from one edge or both than is given, and one just inside the true gap may be missed."], "on_the_method": {"known_error": "This sort of defect wasn't checked systematically, but donors' levels deeper than 0.1 eV were 0.3 eV from measured ones on average, and anion vacancies' 0.5 eV."}}, "run_times": {"this_property": ["Our DFT code, r²SCAN single point (19 atoms, 54 k-points): 7 s on 4 vCPUs (Intel Xeon).", "Our DFT code, HSE06 single point with band energies (19 atoms, 54 k-points, bands at 1 k-point): 68 s on 16 vCPUs (Intel Xeon).", "Our DFT code, r²SCAN single point with band energies (19 atoms, 100 k-points, bands at 4 k-points): 12 s on 4 vCPUs (Intel Xeon).", "Our DFT code, r²SCAN DFPT Γ-point phonons, permittivity and Born charges with their ground state (19 atoms, 81 k-points, further k-points of its own for the field's response): 54 s on 16 vCPUs (AMD EPYC).", "pydefect, finite-size charge corrections, 16 runs: 2 to 5 s each on 4 vCPUs, summing to 51 s.", "Its runs, timed or not, include those on the perfect crystal, and the semilocal search for the defect's structures."]}}